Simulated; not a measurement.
{"property": "how strain changes a point defect's energies", "host": "rock-salt TaC", "formula": "TaC", "defect": "N on a site of C", "symbol": "N_C", "method": "Plane-wave PAW DFT, in a supercell of 128 sites with 6×6×6 k-points, Methfessel–Paxton smearing of 0.2 eV and the defect's own symmetry, at 0 K and without vibrations, dispersion or spin–orbit coupling. It started on that site and was rattled and relaxed, and no other site was searched. PBEsol relaxed the atoms to 0.005 eV/Å without strain, and to 0.01 at each strain of the series. r²SCAN and RPBE each moved the atoms again, without strain. Each method has its own lattice and elastic constants, and its cutoff's middle is 510 eV in PBEsol, 570 eV in r²SCAN and 510 eV in RPBE. Each relaxed cell was searched for lower electronic states of that symmetry. A strained one starts from the unstrained structure and magnetic order, so another form may come lower under strain. Dipoles come from the stress less the perfect supercell's, averaged over the defect's own symmetry.", "known_error": "On about 4×4×4 k-points the main method (PBEsol, or RPBE in Fe, Co and Ni) missed 63 measured volumes of solutes and vacancies in elemental metals by just over 25% of their mean size on average, with every clear sign right, which narrowly fails a mark that was set beforehand. It was worst in iron and for both vacancies that were checked, whose contractions came out about twice the measured ones. No compound was checked. The series' departures from straight lines depend on the k-mesh, and are unsure.", "definitions": "Strain and stress are positive in tension. The conventional cell's a lies along x and its b in the plane of x and y, and tensors are listed as xx, yy, zz, yz, xz and xy. The elastic dipole is minus the formation energy's slope in the strain, with the atoms' chemical potentials fixed. The relaxation volume is that energy's slope in the pressure, where 1 Å³ is 6.24 meV/GPa. It's the crystal's change of volume at a fixed number of sites. An atom's listed neighbours are only its nearest, and may leave out bonds that are over about a tenth longer. Under biaxial strain the crystal is a film on the named plane with a free face, and under uniaxial stress a bar along the named direction with free sides, both by linear elasticity.", "notes": [], "host_crystal": {"space_group": "Fm-3m", "a_b_c_Å": {"PBEsol": [4.439, 4.439, 4.439], "r²SCAN": [4.462, 4.462, 4.462], "RPBE": [4.495, 4.495, 4.495]}, "volume_per_atom_Å3": {"PBEsol": 10.93, "r²SCAN": 11.1, "RPBE": 11.35}, "bulk_modulus_GPa": {"PBEsol": 342, "r²SCAN": 336, "RPBE": 310}, "elastic_constants_in_PBEsol_GPa": {"C11": 774, "C12": 125, "C44": 185}}, "structure_in_PBEsol": {"point_group_within_0.04_Å": "m-3m", "in_words": "One N has 6 Ta at 2.27 Å, and lies on a site of C, which in the perfect crystal has 6 neighbours at a mean 2.22 Å.", "nearest_atoms_Å": ["N 0.00 0.00 0.00", "Ta -2.27 0.00 0.00", "Ta 0.00 0.00 -2.27", "Ta 0.00 2.27 0.00", "Ta 0.00 -2.27 0.00", "Ta 0.00 0.00 2.27", "Ta 2.27 0.00 0.00"]}, "Bader_charges_and_volumes_in_PBEsol": "N -1.73 e and 10.8 Å³; the perfect host's C -1.86 e and 10.9 Å³; the perfect host's Ta +1.86 e and 10.9 Å³", "elastic_dipole_eV": {"PBEsol": [-1.3, -1.3, -1.3, 0.0, 0.0, 0.0], "r²SCAN": [-1.0, -1.0, -1.0, 0.0, 0.0, 0.0], "RPBE": [-0.7, -0.7, -0.7, 0.0, 0.0, 0.0]}, "relaxation_volume_Å3": {"PBEsol": -0.6, "r²SCAN": -0.5, "RPBE": -0.4}, "slopes_of_the_formation_energy": {"meV_per_%_of_biaxial_strain": {"(0 0 1)": {"PBEsol": 22, "r²SCAN": 16, "RPBE": 12}}, "meV_per_%_of_strain_under_uniaxial_stress": {"[1 0 0]": {"PBEsol": 9, "r²SCAN": 7, "RPBE": 5}}}, "agreement_of_the_methods": "Each of the defect's volumes and slopes has 3 methods. Of the 2 that aren't close to zero, they agree on every sign, and their range is a median 46% of the largest size. With PBEsol on 8×8×8 k-points, the relaxation volume of the defect is -0.6 Å³ against -0.6, which differs by 0% of the host's volume per atom. Its dipole's components change by up to 0.0 eV and its principal values by 0.0, of at most 1.3.", "series_in_PBEsol": {"hydrostatic_pressure": {"volume_change_%": [-1.5, 0.0, 1.5], "pressure_GPa": [5.29, 0.0, -4.95], "defect": {"change_in_formation_energy_meV": [-21, 0, 18], "mean_distance_from_N_to_its_6_nearest_Ta_Å": [2.25, 2.265, 2.281]}}, "biaxial_strain_on_(0 0 1)": {"strain_%": [-2.0, -1.0, 0.0, 1.0, 2.0], "stress_GPa": [-19.4, -9.12, 0.0, 8.07, 15.19], "volume_change_per_unit_strain": 1.68, "defect": {"change_in_formation_energy_meV": [-57, -24, 0, 20, 29], "mean_distance_from_N_to_its_6_nearest_Ta_Å": [2.236, 2.25, 2.265, 2.284, 2.303]}}, "uniaxial_stress_along_[1 0 0]": {"strain_%": [-1.0, 0.0, 1.0], "stress_GPa": [-7.79, 0.0, 7.01], "volume_change_per_unit_strain": 0.72, "defect": {"change_in_formation_energy_meV": [-9, 0, 8], "mean_distance_from_N_to_its_6_nearest_Ta_Å": [2.259, 2.265, 2.274]}}}, "run_times": ["PBEsol relaxation, in the DFT code (128 atoms): 123 s on 32 vCPUs (AMD EPYC 9755).", "PBEsol relaxation and search for lower states of the perfect supercell, in the DFT code, 2 runs (128 atoms): 226 to 236 s each on 32 vCPUs (AMD EPYC, Intel Xeon).", "PBEsol relaxation and search for lower states, in the DFT code, 2 runs (128 atoms): 470 to 639 s each on 32 vCPUs (AMD EPYC, Intel Xeon).", "PBEsol relaxations and searches for lower states under strain of the perfect supercell, in the DFT code, 3 runs (128 atoms): 459 to 2,389 s each on 32 vCPUs (AMD EPYC, Intel Xeon).", "PBEsol relaxations and searches for lower states under strain, in the DFT code, 3 runs (128 atoms): 2,440 to 4,085 s each on 32 vCPUs (AMD EPYC 9755, Intel Xeon).", "r²SCAN relaxation and search for lower states of the perfect supercell, in the DFT code (128 atoms): 641 s on 32 vCPUs (Intel Xeon).", "r²SCAN relaxation and search for lower states, in the DFT code (128 atoms): 1,661 s on 32 vCPUs (AMD EPYC 9755).", "RPBE relaxation and search for lower states of the perfect supercell, in the DFT code (128 atoms): 214 s on 32 vCPUs (Intel Xeon).", "RPBE relaxation and search for lower states, in the DFT code (128 atoms): 1,148 s on 32 vCPUs (Intel Xeon)."]}